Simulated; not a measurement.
{"formula": "LaAu4Zn9", "space_group": "I4/mcm", "property": "Mössbauer parameters", "of": {"nucleus": "197Au"}, "method": {"name": "r²SCAN", "program": "dft", "known_error": "Those of linear gold(I) were 11 to 38% too small, and those of square-planar gold(III) up to 1.9 mm/s off, most of all where the measured one is near zero."}, "notes": ["Spin–orbit coupling is left out, which can move the gradients at and beside Au. In our tests it moved some heavy elements' by next to nothing, and Bi's in Bi₂Se₃ by over half.", "Where the asymmetry is near 1, the signs and Vzz's axis say little.", "The line was fitted to shifts from −1.47 to +2.45 mm/s, so one outside that range may be further off."], "values": {"sites": {"Au": {"isomer_shift_mm_per_s": null, "quadrupole_splitting_mm_per_s": 0.98, "Vzz_1e21_V_per_m2": 8.0, "asymmetry": 0.98}}}, "structure": {"cell": {"a": 8.65, "c": 12.531}, "sites": [["La", "4a", 0, 0, 0.25], ["Au", "16l", 0.1785, 0.6785, 0.1239], ["Zn", "4d", 0, 0.5, 0], ["Zn", "16k", 0.0633, 0.1973, 0], ["Zn", "16l", 0.1185, 0.6185, 0.3218]], "relaxed_in": "r²SCAN", "starting_structure": "a guess, made by putting other elements into another crystal's structure, and relaxing or resizing it with learned potentials"}, "ground_state": {"method": "r²SCAN", "program": "dft", "energy_above_hull_meV_per_atom": 0, "magnetic_order": "none"}, "notes_on_the_results": {"notes": ["The parameters are for atoms at rest. Velocities are for the γ ray of 77.3 keV. The splitting has the sign of eQVzz, for the ground level's tabulated quadrupole moment Q of +547 mb (Stone, IAEA, INDC(NDS)-0833, 2021).", "At Au the isomer shift comes out as +2.98 mm/s.", "At Au, a coarser mesh of k-points changes the quadrupole splitting by 0.07 mm/s.", "At Au the asymmetry is so near 1 that the quadrupole splitting and Vzz have no sign.", "By Löwdin's projections in the DFT code, Au's d orbitals hold 9.74 electrons, and dxy + dx²−y² − (dxz + dyz)/2 − dz² is +0.02, with z along the axis of Vzz. These counts move charge from anions to cations, so they compare only between sites with like neighbours, and to about 0.03 electron. A positive imbalance makes Vzz more positive, but uneven p orbitals, which aren't counted, often outweigh it.", "The isomer shift is against a source in Pt, from the density at the nucleus by a straight line that is fitted to the measured shifts of 12 sites. It misses those by nearly a fifth of their range, so the shift isn't given as a value."]}, "run_times": {"this_property": ["r²SCAN single point with electric field gradients (28 atoms, 6×6×6 k-mesh): 1.8 min on 4 vCPUs (Intel Xeon).", "r²SCAN single point with electric field gradients on a coarser k-mesh as a check (28 atoms, 5×5×5 k-mesh): 70 s on 4 vCPUs (Intel Xeon).", "r²SCAN single point (28 atoms, 200 k-points): 28 s on 16 vCPUs (Intel Xeon).", "Together these used 19 vCPU-minutes."]}}